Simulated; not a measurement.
{"formula": "Ag2SbF8", "space_group": "C2/m", "property": "magnetic moments under pressure", "method": {"name": "r²SCAN+rVV10, from cells of slightly less and more volume with the shape and atoms relaxed, at 0 K", "program": "dft", "known_error": "In our tests of r²SCAN on three strongly magnetic metals, the net moment's fall with pressure was within 12% of the measured one in two of them, but three times too small in YFe₂, and in 29 crystals whose d ln m/d ln V was 1 or more, another meta-GGA found no magnetic order in half, and typically differed by a factor of two in the rest."}, "notes": ["The values leave out spin–orbit coupling.", "The remaining notes are on the crystal's structure and ground state.", "Without a U, r²SCAN+rVV10 can turn an insulating oxide or halide with moments into a metal.", "r²SCAN+rVV10 can give a metal moments that are too large, or that the real one lacks, and can choose the wrong order."], "caution": "Some of these results are doubtful; see the notes after them.", "structure": {"cell": {"a": 9.523, "b": 7.662, "c": 4.438, "beta": 106}, "sites": [["Ag", "4i", 0.3622, 0, 0.6742], ["Sb", "2a", 0, 0, 0], ["F", "4i", 0.1228, 0, 0.7312], ["F", "4i", 0.3927, 0, 0.1966], ["F", "8j", 0.1213, 0.1766, 0.2379]], "relaxed_in": "r²SCAN+rVV10", "starting_structure": "a calculated one from the Alexandria database"}, "values": {"log_moment_slope_with_log_volume": 0.15, "hydrostatic_bulk_modulus_GPa": 44.3}, "ground_state": {"method": "r²SCAN+rVV10", "program": "dft", "energy_above_hull_meV_per_atom": 43, "magnetic_order": "ferromagnetic", "kind_of_order_is_decided_in_this_method": false}, "notes_on_the_results": {"notes": ["With 2% less and more volume (steps of 0.02 in ln V), and the shape and atoms relaxed, in the same magnetic order, the pressure changes by +0.96 and −0.82 GPa, which is a bulk modulus of 44.3 GPa. Each 1% of volume changes a by 0.22%, b by 0.46% and c by 0.18%, and the angles too.", "The integral of the spin density's size, which is 0.10 μB per atom, changes by −0.30% when squeezed and by +0.30% when stretched, so d ln m/d ln V is 0.15. The net moment doesn't change.", "Its elastic constants didn't settle whether the structure is mechanically stable, and these results are for it with its symmetry kept.", "The remaining notes are on the crystal's structure and ground state.", "The magnetic order is undecided, since the lowest states are too close to rank with confidence.", "The ground state's Fermi level lies about 0.5 eV below a gap of about 1.5 eV, with 1 hole between them for every 11 atoms."]}, "run_times": {"this_property": ["r²SCAN+rVV10 relaxation in a fixed cell, 9 runs (11 atoms, 640 k-points, spin-polarised): from 22 s (2 steps) to 52 s (4 steps) on 16 vCPUs (AMD EPYC), summing to 5.7 min."]}}